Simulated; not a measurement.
{"formula": "YInO3", "space_group": "P6_3cm", "property": "relaxed structure and ground state", "method": {"name": "r²SCAN+D3", "program": "dft", "in_general": "The crystal is relaxed with density functional theory in a plane-wave PAW code, using r²SCAN+D3, with spin. That is r²SCAN, a meta-GGA functional, with the D3(BJ) correction for dispersion forces. DFT starts from a learned potential's guess (PET-MAD or PET-OMat) where that lies near the starting structure, and from the starting structure too where the guess goes far. A few collinear magnetic orders are tried wherever a moment survives, and the relaxation keeps the starting symmetry unless such an order lowers it. All this is at 0 K, for perfectly ordered crystals, without zero-point energy, spin–orbit coupling or a Hubbard U. D3 adds an attraction between pairs of atoms, whose strength goes by their elements and their numbers of neighbours. It is used with Becke–Johnson damping and without its three-body term. D4 has one, but its pair terms differ too, since they depend on charges and have other fitted numbers. In the binding between layers, chains or molecules, that difference outweighed the triples in about half of 38 crystals that we compared. For some elements the pairs' strength can change abruptly with the number of neighbours, which put steps of up to 75 meV per atom in the energies of their measured crystals as we scaled the cells. Such steps turned up with Cr, Mn, Fe, Co, Ni, Ge, Mo, Tc, Ru, Pd, In, Sn, W, Re, Tl and Pb, though seldom with some of them."}, "notes": ["The dispersion term of r²SCAN+D3 can change abruptly with an atom's number of neighbours. As we scaled measured crystals' cells, this put steps of up to 5 meV per atom in the energies of some with In. We didn't check this crystal or its elements' references for such a step. One could make its cell and energy wrong."], "structure": {"cell": {"a": 6.271, "c": 12.244}, "sites": [["Y", "2a", 0, 0, 0], ["Y", "4b", "1/3", "2/3", 0.0359], ["In", "6c", 0.3334, 0, 0.2704], ["O", "2a", 0, 0, 0.3025], ["O", "4b", "1/3", "2/3", 0.2422], ["O", "6c", 0.3055, 0, 0.0992], ["O", "6c", 0.3626, 0, 0.4398]], "relaxed_in": "r²SCAN+D3", "starting_structure": "a measured one from the Crystallography Open Database", "before_relaxation": {"space_group": "P6_3cm", "cell": {"a": 6.26, "c": 12.249}, "sites": [["Y", "2a", 0, 0, 0], ["Y", "4b", "1/3", "2/3", 0.0312], ["In", "6c", 0.334, 0, 0.2664], ["O", "2a", 0, 0, 0.2803], ["O", "4b", "1/3", "2/3", 0.2344], ["O", "6c", 0.309, 0, 0.0966], ["O", "6c", 0.3679, 0, 0.4361]]}}, "values": {"volume_Å3_per_atom": 13.9, "density_g_per_cm3": 6.01, "formation_energy_eV_per_atom": -2.898, "band_gap_eV": 2.66, "least_direct_gap_eV": 2.89, "magnetic_order": "none"}, "measured": ["Measured at an unlisted temperature: a = 6.260 Å and c = 12.249 Å (Pistorius and Kruger, Journal of Inorganic and Nuclear Chemistry 38, 1471, 1976; COD 4031663). The relaxed volume is 0.3% larger. In the measured cell, the relaxed fractional coordinates put every atom within 0.21 Å of its measured place."], "notes_on_the_results": {"notes": ["Relaxed YInO₃: space group P6_3cm, 30 atoms in the primitive cell, 13.90 Å³ per atom, 6.01 g/cm³", "Neighbours: Y1 and Y2 have 7 O at 2.27 to 2.53 Å. In has 5 O at 2.08 to 2.13 Å [InO₅ trigonal bipyramid]. O1 and O2 have 3 In at 2.12 to 2.13 Å and 1 Y at 2.42 to 2.53 Å. O3 and O4 have 1 In at 2.08 to 2.10 Å and 3 Y at 2.27 to 2.39 Å. The shortest Y–In distance is 3.50 Å, In–In 3.62 Å and Y–Y 3.62 Å.", "DFT ends in this structure both from the starting structure and from a learned potential's guess.", "Formation energy: −2.898 eV per atom, from hcp Y (space group P6_3/mmc, ferromagnetic in r²SCAN+D3, unlike the real metal; the moments lower it by about 40 meV per atom), fcc In (space group Fm-3m, not its usual form) and O₂ molecules.", "Magnetism: no moments survive from a start with parallel spins.", "Band gap (r²SCAN+D3): 2.66 eV, indirect, from a point near k = (0.38, 0, 0) to Γ. The least direct gap is 2.89 eV, at Γ. Here k is in the reciprocal axes of the conventional cell."]}, "run_times": {"this_calculation": ["r²SCAN+D3 single point, 3 runs (30 atoms): from 23 s (108 k-points) to 30 s (32 k-points, spin-polarised) on 4 vCPUs (AMD EPYC), summing to 83 s.", "r²SCAN+D3 relaxation, 2 runs (30 atoms, 32 k-points, 5 steps): 7 to 15 s each on 16 vCPUs (AMD EPYC).", "r²SCAN+D3 single point with band energies (30 atoms, 32 k-points, bands at 40 k-points): 12 s on 16 vCPUs (AMD EPYC).", "r²SCAN+D3 single point with band energies (30 atoms, 32 k-points, bands at 13 k-points): 17 s on 4 vCPUs (AMD EPYC).", "s-dftd3, D3 dispersion energies at several volumes (30 atoms): 1 s on 4 vCPUs (Intel Xeon).", "Together these used 16 vCPU-minutes."]}}